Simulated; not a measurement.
{"formula": "Cu5O4(PO4)2", "space_group": "P2_1/c", "property": "orbital make-up of the electronic states", "method": {"name": "r²SCAN, with Löwdin's projections of the states", "program": "our DFT code", "known_error": "In our tests on 61 crystals, our DFT code and VASP agreed within 0.05 eV on a centre and 1 point on a share nine times in ten, but another choice of orbitals often changes a share by 10 to 60% of itself, and typically moves a centre by 0.1 eV, or by 0.3 for an early metal's d and 0.7 for a metal's p."}, "notes": ["Our DFT code projects the states on free atoms' orbitals, made orthogonal by Löwdin's method, and our own script averages over energy, so counts and shares are approximate.", "A shell's centre is the mean energy of the middle 80% of its filled states, over all its element's atoms, and its marks are the means around their 10% and 90% points. Its count includes its share of the bonds, so a formally empty shell has one too.", "What a shell has below the lowest energy that is counted, as in the 2s bands of N, O and F, is left out, so its count can be short.", "Energies are from the Fermi level, and states are counted down to −12 eV. A shell may have gaps between its marks, so its centre is a mean and needn't be a level. Weight in a distant band can pull a mark far out, and the centre too.", "Densities of states are of both spins, and are converged to about 5%, except beside narrow peaks and in dips. Those at the Fermi level are averaged over about 0.1 eV, so beside a steep edge they take in its tail.", "The rest of the states lies in shells that aren't named, such as most elements' outer s, or in no orbital, as between the atoms. Most metals' empty p shells aren't projected on, so their neighbours' counts and shares take in part of that weight.", "The remaining notes are on the crystal's structure and ground state.", "Without a U, r²SCAN can turn an insulating oxide or halide with moments into a metal.", "r²SCAN can give a metal moments that are too large, or that the real one lacks, and can choose the wrong order."], "caution": "The crystal's structure or ground state is in some doubt; see the notes after the results.", "values": {"filled_shells": {"Cu 3d": {"electrons_per_atom": 9.1, "centre_eV": -2.95, "lower_mark_eV": -5.6, "upper_mark_eV": -1.1}, "P 3p": {"electrons_per_atom": 1.1, "centre_eV": -5.82, "lower_mark_eV": -7.7, "upper_mark_eV": -2.4}, "O 2p": {"electrons_per_atom": 5.0, "centre_eV": -3.73, "lower_mark_eV": -7.1, "upper_mark_eV": -1.0}}, "states_at_the_fermi_level_per_eV_per_atom": 0.13, "mean_states_per_eV_per_atom_in_ranges_from_the_fermi_level": {"−1.5 to 0 eV": 0.69, "−0.3 to 0 eV": 0.3, "0 to 0.3 eV": 0.17, "0 to 1.5 eV": 0.32}, "shares_at_the_fermi_level_percent": {"O 2p": 56, "Cu 3d": 39, "the rest": 5}, "states_at_the_fermi_level_per_eV_per_atom_of_its_element": {"Cu 3d": 0.19, "P 3p": 0.004, "O 2p": 0.12}}, "structure": {"cell": {"a": 4.548, "b": 10.19, "c": 8.76, "beta": 92.48}, "sites": [["Cu", "2a", 0, 0, 0], ["Cu", "4e", 0.0308, 0.2367, 0.3665], ["Cu", "4e", 0.0492, 0.5693, 0.864], ["P", "4e", 0.4858, 0.6937, 0.3885], ["O", "4e", 0.135, 0.0868, 0.8299], ["O", "4e", 0.1427, 0.578, 0.0729], ["O", "4e", 0.262, 0.7161, 0.7921], ["O", "4e", 0.3022, 0.6184, 0.5026], ["O", "4e", 0.3295, 0.2051, 0.518], ["O", "4e", 0.3258, 0.1133, 0.2118]], "relaxed_in": "r²SCAN", "starting_structure": "a calculated one from the Materials Project"}, "ground_state": {"method": "r²SCAN", "program": "our DFT code", "energy_above_hull_meV_per_atom": 111, "magnetic_order": "ferromagnetic", "kind_of_order_is_decided_in_this_method": false}, "notes_on_the_results": {"notes": ["Within 1.5 eV of the Fermi level the density of states, per eV and atom and averaged over about 0.1 eV, is highest (1.05) at the lower end of that range. Within 1.5 eV of the Fermi level it is lowest (0.041) at the upper end of that range.", "The remaining notes are on the crystal's structure and ground state.", "Another structure of this formula, one from the Materials Project in space group P-1, lies 19 meV per atom below the crystal.", "The magnetic order is undecided, since the lowest states are too close to rank with confidence."]}, "run_times": {"this_property": ["Our DFT code, r²SCAN single point with density of states (38 atoms, 128 k-points, 840-point k-mesh for the density of states, spin-polarised): 4.7 min on 16 vCPUs (AMD EPYC)."]}}